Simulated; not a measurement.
{"title": "an adsorbed PtCl₂ taking Cl from the terrace, and leaving as PtCl₃, on Pt(111) with 6 Cl on the cell's terrace", "sort": "a metal adatom's uptake of a ligand, and its desorption", "process": "chemical etching, by neutral molecules or atoms in a vacuum, with no ions, light or solvent", "equation": "*PtCl₂ + *Cl → PtCl₃(g)", "notation": "A star marks an atom or group that is bound to the metal, and (g) one molecule in the gas. The adatom is written with every ligand that touches it, whether or not that also touches the terrace.", "surface": "Pt(111), with one Pt adatom as *PtCl₂, and 6 further Cl on the terrace in each cell (5.6 per nm²). A learned potential relaxed 240 arrangements, and DFT 3 of the lowest that have just those ligands on the adatom, a further Cl near it and a whole terrace. The lowest that kept those ligands and the terrace in DFT is used, and another form may be lower.", "series": [{"series": "A metal's adatom takes a ligand from the terrace and desorbs (the element that it takes: Cl; the atoms of that element that it already has: 2; its other ligands, which are O atoms: 0; the atoms of that element on the cell's terrace: 6)", "what_changes": "the metal and its face", "here": "Pt on Pt(111)"}, {"series": "A metal's adatom takes a ligand from the terrace and desorbs (the metal and its face: Pt on Pt(111); the element that it takes: Cl; its other ligands, which are O atoms: 0; the atoms of that element on the cell's terrace: 6)", "what_changes": "the atoms of that element that it already has", "here": 2}, {"series": "A metal's adatom takes a ligand from the terrace and desorbs (the metal and its face: Pt on Pt(111); the element that it takes: Cl; the atoms of that element that it already has: 2; its other ligands, which are O atoms: 0)", "what_changes": "the atoms of that element on the cell's terrace", "here": 6}], "method": {"slab": "The slab was cut from the bulk crystal, with 4 atomic layers. The lowest 2 are held at the bulk's places. For this record DFT relaxed all but the 32 held atoms of the slab's 73 (Pt₆₅Cl₈), in a periodic cell of 11.10 by 11.10 Å at 120° (1.07 nm²) that is 25 Å high.", "dft": "Plane-wave PAW DFT, with a cutoff of 570 eV (around which the plane waves fade out), a 3×3 mesh of k-points centred on Γ, Gaussian smearing of 0.2 eV and a dipole correction. Each gas is one molecule in a box, at the same cutoff. Structures were converged on r²SCAN+rVV10's own forces, to 0.03 eV/Å unless a doubt says otherwise, by our optimiser, in which a learned potential only chooses the next point. Each energy is then a single point with a search for lower electronic states, magnetic ones included. The values in rev-vdW-DF2 and RPBE are such single points on r²SCAN+rVV10's structures, and not those methods' own minima or saddles. RPBE has no dispersion term, so can put a state that dispersion binds, as it does a large adsorbed molecule, far too high.", "search": "Paths were searched with the potential PET-MAD (PET-MAD-S 1.6, learned from r²SCAN without spin), with D3(BJ) added. From 8 choices of reacting atoms it relaxed 396 poses with the bonds half made, tried to climb from 43 of them to saddles, and drove the bonds from 40 other starts, and found 50 paths, repeats included. The choices were of these sorts: with Cl pulled along the terrace; with Cl pulled off the terrace. 7 of the lowest paths were then tried in DFT. The record gives the lowest, preferring those without side reactions. Each saddle has a negative curvature in DFT, and was followed down on both sides. A lower path, or another reaction altogether, may exist. Beside those counts, a second search from 63 new starts, with another learned potential, offered DFT two further paths. The path that is given came from it. A further search with the first potential set a terrace's Cl down all around the group, and pulled it in from 8 places where it came to rest. That gave no path, or none that looked clearly better, for DFT to follow. Lastly, a learned potential tried 13 hops, turns and uptakes, in search of a lower route, with any minima that the terrace's symmetry or an exchange of like atoms relates taken as one. That gave none that DFT confirmed as clearly lower.", "zero_point_terms": "They are harmonic, from the vibrations of 7 atoms at and around the reacting bonds, with all the others held.", "warnings": "The optimiser's points go through the program's interface for dynamics, which can warn of a trajectory's energy whenever the search jumps to an unrelated structure. A real change of electronic state at a given structure shows against its single point, and is then listed as a doubt."}, "known_errors": ["This sort of step hasn't been checked against measurements. In a related check of 14 measured bonds of H, O, Cl and I atoms to metals, r²SCAN+rVV10 overbound by a mean 12% (28% in the four with a halogen), where RPBE erred by 5%.", "In 25 such steps whose site and path were searched again, from other seeds and harder, the barrier moved by a mean 0.09 eV (16%). It fell by 0.1 to 0.2 eV in four, and rose by 0.1 to 0.5 eV in six. ", "Energies are electronic ones, extrapolated to no smearing, with no zero-point, thermal or entropy terms and no spin–orbit coupling. They hold for this slab and coverage, and the slab's size wasn't varied for this case.", "The adatom stands for one that a step edge, an ion or earlier etching has supplied, and the cost of making it isn't included. Real metals often etch through a thicker reacted layer, or as dimers and trimers, which weren't calculated."], "doubts": ["The leaving molecule has an open shell, for which semilocal DFT without spin–orbit coupling is less sure. That bears only on the energies to the gas.", "Some of these results are doubtful; see the notes after them."], "reacting_bonds": {"mechanism_searched": "The adatom binds one more Cl, which may also stay bound to the terrace. The path ends at the adsorbed PtCl₃, if that has a minimum, and the desorption is then given only as an energy.", "bonds_to_form": ["Pt65–Cl69"]}, "outcome": "One saddle was found on the path. The step's largest rise is from the path's end to the products apart. At the path's end the new ligand is clear of the terrace.", "values": [{"quantity": "barrier", "definition": "The energy of the saddle less that of the surface before the step.", "eV": {"r²SCAN+rVV10": 0.49, "rev-vdW-DF2": 0.42, "RPBE": 0.43}, "agreement": "The slab's 2 methods with dispersion span 0.07 eV, or 14% of r²SCAN+rVV10's value.", "zero_point_term_to_add_eV": {"r²SCAN+rVV10": -0.01}}, {"quantity": "reverse barrier", "definition": "The energy of the saddle less that of the path's end.", "eV": {"r²SCAN+rVV10": 0.51, "rev-vdW-DF2": 0.51, "RPBE": 0.78}, "agreement": "The slab's 2 methods with dispersion span 0.00 eV, or 0% of r²SCAN+rVV10's value.", "zero_point_term_to_add_eV": {"r²SCAN+rVV10": -0.02}}, {"quantity": "largest rise", "definition": "Each method's own largest rise from one state to a later one, between the reactants and the products, among the states that it calculated. In r²SCAN+rVV10 it's from the path's end to the products apart.", "eV": {"r²SCAN+rVV10": 4.02, "rev-vdW-DF2": 3.57, "RPBE": 1.8}, "agreement": "The slab's 2 methods with dispersion span 0.45 eV, or 11% of r²SCAN+rVV10's value.", "zero_point_term_to_add_eV": {"r²SCAN+rVV10": -0.05}}, {"quantity": "reaction energy", "definition": "The energy of the products apart less that of the surface before the step. It's negative where the step releases energy. The surface after is the lowest of 3 relaxed forms.", "eV": {"r²SCAN+rVV10": 4.0, "rev-vdW-DF2": 3.48, "RPBE": 1.45}, "agreement": "The slab's 2 methods with dispersion agree on the sign, and span 0.52 eV, or 13% of r²SCAN+rVV10's value. RPBE, without dispersion, has the same sign as r²SCAN+rVV10.", "zero_point_term_to_add_eV": {"r²SCAN+rVV10": -0.04}}, {"quantity": "reaction energy before anything leaves", "definition": "The energy of the path's end less that of the surface before the step. The path's end may not be the adsorbed product's lowest form.", "eV": {"r²SCAN+rVV10": -0.02, "rev-vdW-DF2": -0.09, "RPBE": -0.36}, "agreement": "The slab's 2 methods with dispersion agree on the sign, and span 0.07 eV.", "zero_point_term_to_add_eV": {"r²SCAN+rVV10": 0.01}}, {"quantity": "desorption energy of what leaves", "definition": "The energy of the products apart less that of the path's end. It includes the surface's relaxation afterwards, and no barrier to it was searched for. The path's end may not be the adsorbed product's lowest form.", "eV": {"r²SCAN+rVV10": 4.02, "rev-vdW-DF2": 3.57, "RPBE": 1.8}, "agreement": "The slab's 2 methods with dispersion agree on the sign, and span 0.45 eV, or 11% of r²SCAN+rVV10's value. RPBE, without dispersion, has the same sign as r²SCAN+rVV10.", "zero_point_term_to_add_eV": {"r²SCAN+rVV10": -0.05}}, {"quantity": "reaction energy to the lowest adsorbed product found", "definition": "The energy of the lowest adsorbed product of a separate search, to which no path was calculated, less that of the surface before the step. In it the adatom is on 2 terrace atoms, and has Cl at 2.26 Å (clear of the terrace), Cl at 2.29 Å (on 1 terrace atom) and Cl at 2.30 Å (on 1 terrace atom).", "eV": {"r²SCAN+rVV10": -0.23, "rev-vdW-DF2": -0.26, "RPBE": -0.54}, "agreement": "The slab's 2 methods with dispersion agree on the sign, and span 0.03 eV, or 13% of r²SCAN+rVV10's value. RPBE, without dispersion, has the same sign as r²SCAN+rVV10."}, {"quantity": "desorption energy from the lowest adsorbed product found", "definition": "The energy of the products apart less that of this adsorbed product. No barrier to it was searched for.", "eV": {"r²SCAN+rVV10": 4.23, "rev-vdW-DF2": 3.74, "RPBE": 1.99}, "agreement": "The slab's 2 methods with dispersion agree on the sign, and span 0.49 eV, or 12% of r²SCAN+rVV10's value. RPBE, without dispersion, has the same sign as r²SCAN+rVV10."}], "rate_constants": {"about": "log₁₀ of rates in s⁻¹ over one saddle at one site, by harmonic transition-state theory. Each takes its method's energies, and r²SCAN+rVV10's quantum vibrations of the atoms that the zero-point terms cover, with those under 50 cm⁻¹ raised to that. The spread is that of the methods with dispersion. It isn't the whole error, since tunnelling, other paths, anharmonic motion and the other atoms' entropy are left out. None is given where a barrier is too low for the theory, or from a molecule that the method binds by under 3kT. They haven't been checked against measurements, and aren't rates of growth or etching.", "tables": [{"of": "From the surface before the step over the saddle. The products lie above this saddle, so the whole step can be far slower.", "rates": [{"celsius": 25, "log10_per_second": {"r²SCAN+rVV10": 4.1, "rev-vdW-DF2": 5.2, "RPBE": 5.2}, "spread_in_decades": 1.1}, {"celsius": 250, "log10_per_second": {"r²SCAN+rVV10": 7.6, "rev-vdW-DF2": 8.3, "RPBE": 8.3}, "spread_in_decades": 0.7}, {"celsius": 600, "log10_per_second": {"r²SCAN+rVV10": 9.5, "rev-vdW-DF2": 9.9, "RPBE": 9.9}, "spread_in_decades": 0.4}]}, {"of": "Backwards from the path's end over the saddle.", "rates": [{"celsius": 25, "log10_per_second": {"r²SCAN+rVV10": 4.1, "rev-vdW-DF2": 4.2, "RPBE": -0.5}, "spread_in_decades": 0.1}, {"celsius": 250, "log10_per_second": {"r²SCAN+rVV10": 7.8, "rev-vdW-DF2": 7.8, "RPBE": 5.2}, "spread_in_decades": 0.0}, {"celsius": 600, "log10_per_second": {"r²SCAN+rVV10": 9.8, "rev-vdW-DF2": 9.8, "RPBE": 8.2}, "spread_in_decades": 0.0}]}]}, "notes": ["In the surface after the step the other adsorbed Cl atoms are in the lowest arrangement that was relaxed for this record, so the energies to the gas include their rearranging."], "states": {"about": "All of these are r²SCAN+rVV10's, unless a key names another method. An atom's number is its place in the cell, and a bonded neighbour is any atom within about 1.3 times the sum of the covalent radii, which at a saddle can be a mere contact. Energies count from the surface before the step, with any arriving gas far away. An imaginary wavenumber is from DFT's curvature along a direction that the optimiser's model gave, so its size is a lower limit. Atoms' moments are Hirshfeld's. Where a molecule has no bound empty level, its LUMO is a state of its box. A d band's centre is taken from 10 eV below the Fermi level to 5 eV above. The dipole is the whole cell's, and is positive where its positive end is on top.", "in_order": [{"state": "the surface before the step", "is": "a minimum", "energy_eV": 0.0, "lengths_Å": {"Pt65–Cl69": 3.87}, "bonded_neighbours_Å": {"Pt65": "Cl66 2.24, Cl67 2.28, Pt52 2.61, Pt53 2.70", "Cl69": "Pt63 2.28"}, "bader_charges_e": {"Pt65": 0.35, "Cl69": -0.36}, "work_function_eV": 6.07, "d_band_centres_from_the_fermi_level_eV": {"Pt65": -2.12}, "dipole_e_Å": -0.14}, {"state": "the path's start", "is": "a minimum", "energy_eV": 0.0, "lengths_Å": {"Pt65–Cl69": 3.87}}, {"state": "the saddle", "is": "a saddle", "energy_eV": 0.49, "lengths_Å": {"Pt65–Cl69": 2.46}, "imaginary_wavenumber_per_cm": 102, "bonded_neighbours_Å": {"Pt65": "Cl66 2.26, Cl67 2.30, Cl69 2.46, Pt52 2.57, Pt53 2.77", "Cl69": "Pt65 2.46, Pt63 2.80"}, "bader_charges_e": {"Pt65": 0.51, "Cl69": -0.37}, "work_function_eV": 6.1, "dipole_e_Å": -0.15, "other_bonds_since_the_reactants": "Pt63–Cl69 parted"}, {"state": "the path's end", "is": "a minimum", "energy_eV": -0.02, "lengths_Å": {"Pt65–Cl69": 2.26}, "bonded_neighbours_Å": {"Pt65": "Cl69 2.26, Cl66 2.27, Cl67 2.30, Pt52 2.64, Pt53 2.70", "Cl69": "Pt65 2.26"}, "bader_charges_e": {"Pt65": 0.56, "Cl69": -0.35}, "work_function_eV": 6.51, "dipole_e_Å": -0.4, "other_bonds_since_the_reactants": "Pt63–Cl69 parted"}, {"state": "the surface after the step", "is": "a minimum", "work_function_eV": 6.03, "dipole_e_Å": -0.12}, {"state": "the leaving gas", "is": "a molecule of PtCl₃", "lengths_Å": {"Pt65–Cl69": 2.16}, "bonded_neighbours_Å": {"Pt65": "Cl69 2.16, Cl66 2.20, Cl67 2.20", "Cl69": "Pt65 2.16"}, "bader_charges_e": {"Pt65": 0.79, "Cl69": -0.19}, "moments_muB": {"molecule": 1.0, "Pt65": 0.45, "Cl69": 0.19, "Cl66": 0.18, "Cl67": 0.18}, "homo_lumo_gap_eV": {"r²SCAN+rVV10": 0.69}}]}, "structures": {"about": "Positions in Å of the reacting groups and the atoms that hold them, with the vacuum along +z. The minima and saddles are r²SCAN+rVV10's. The slab is periodic in its plane, so two bonded atoms may be printed a cell apart.", "the path's start": "Pt49 -0.03 6.63 12.81; Pt52 1.41 4.11 12.76; Pt53 2.81 6.49 12.78; Pt56 4.20 4.13 12.87; Pt63 0.01 1.80 12.91; Pt65 1.86 5.33 15.02; Cl66 3.66 4.00 15.18; Cl67 -0.02 6.60 15.20; Cl69 0.15 1.86 15.18", "the saddle": "Pt49 -0.03 6.61 12.81; Pt52 1.41 4.08 12.63; Pt53 2.74 6.42 12.92; Pt56 4.20 4.12 12.86; Pt63 0.03 1.83 12.94; Pt65 1.71 4.95 15.03; Cl66 3.66 3.83 15.14; Cl67 -0.10 6.35 15.17; Cl69 0.51 2.85 15.50", "the path's end": "Pt49 -0.03 6.61 12.81; Pt52 1.39 4.12 12.82; Pt53 2.77 6.46 12.82; Pt56 4.17 4.11 12.88; Pt63 0.02 1.80 12.80; Pt65 1.91 5.32 15.12; Cl66 3.75 3.99 15.18; Cl67 0.00 6.60 15.15; Cl69 1.94 5.40 17.38"}, "notes_on_the_results": {"doubts": ["The program warned of the electronic state or energy of the lowest adsorbed product (unconfirmed nonmagnetic state).", "The program warned of the electronic state or energy of the surface before the step (unconfirmed nonmagnetic state).", "The program warned of the electronic state or energy of the path's start (unconfirmed nonmagnetic state).", "The program warned of the electronic state or energy of the saddle (unconfirmed nonmagnetic state).", "The program warned of the electronic state or energy of the path's end (unconfirmed nonmagnetic state).", "The program warned of the electronic state or energy of the surface after the step (unconfirmed nonmagnetic state)."]}, "run_times": ["search for an adatom's site with the learned potential PET-MAD and D3(BJ), 2 runs (73 atoms): 888 to 1,019 s each on 16 vCPUs (AMD EPYC).", "r²SCAN+rVV10 relaxation, with the learned potential PET-MAD choosing the steps, 10 runs (69 to 73 atoms): 125 to 287 s each on 16 vCPUs (AMD EPYC, Intel Xeon).", "r²SCAN+rVV10 single point, with a search for lower electronic states, 13 runs (69 to 73 atoms): 1,226 to 6,425 s each on 16 vCPUs (AMD EPYC, Intel Xeon).", "r²SCAN+rVV10 relaxations of a molecule in the DFT code, from several shapes and spins (4 atoms): 2,006 s on 8 vCPUs (AMD EPYC).", "starts for a second search with the learned potential PET-MAD and D3(BJ), 2 runs (73 atoms): 177 to 267 s each on 8 vCPUs (AMD EPYC, Intel Xeon).", "searches for saddles and their ends with a learned potential, and not DFT, 7 runs (73 atoms): 3 to 49 s each on one shared H100.", "single points on a second search's paths with the learned potential PET-MAD and D3(BJ), 2 runs (73 atoms): 49 to 60 s each on 4 vCPUs (AMD EPYC, Intel Xeon).", "search for the step's paths with the learned potential PET-MAD and D3(BJ), 2 runs (73 atoms): 1,126 to 1,712 s each on 16 vCPUs (AMD EPYC).", "r²SCAN+rVV10 search for saddles and their ends in the DFT code, with the learned potential PET-MAD choosing the steps (73 atoms): 3,741 s on 16 vCPUs (Intel Xeon).", "relaxations with the learned potential PET-MAD and D3(BJ) (69 atoms): 231 s on 8 vCPUs (Intel Xeon).", "r²SCAN+rVV10 relaxation of a molecule in the DFT code, with the learned potential PET-MAD choosing the steps, 2 runs (4 atoms): 44 to 82 s each on 8 vCPUs (AMD EPYC).", "r²SCAN+rVV10 single point of a molecule in the DFT code, with a search for lower electronic states, 2 runs (4 atoms): 47 to 48 s each on 8 vCPUs (AMD EPYC).", "rev-vdW-DF2 single point of a molecule in the DFT code, with a search for lower electronic states (4 atoms): 25 s on 8 vCPUs (AMD EPYC).", "RPBE single point of a molecule in the DFT code, with a search for lower electronic states (4 atoms): 14 s on 8 vCPUs (AMD EPYC).", "rev-vdW-DF2 single point, with a search for lower electronic states, 2 runs (73 atoms): 312 to 1,091 s each on 16 vCPUs (AMD EPYC, Intel Xeon).", "RPBE single point, with a search for lower electronic states, 2 runs (73 atoms): 539 to 865 s each on 16 vCPUs (AMD EPYC, Intel Xeon).", "rev-vdW-DF2 single points on 3 structures in the DFT code, with a search for lower electronic states (73 atoms): 1,006 s on 16 vCPUs (AMD EPYC).", "RPBE single points on 3 structures in the DFT code, with a search for lower electronic states (73 atoms): 1,058 s on 16 vCPUs (AMD EPYC).", "r²SCAN+rVV10 force constants by finite differences in the DFT code, 4 runs (69 to 73 atoms): 468 to 1,139 s each on 16 vCPUs (AMD EPYC).", "r²SCAN+rVV10 force constants by finite differences in the DFT code (4 atoms): 175 s on 8 vCPUs (AMD EPYC).", "search for paths from an adatom's other sides with the learned potential PET-MAD and D3(BJ) (73 atoms): 1,148 s on 16 vCPUs (AMD EPYC).", "relaxations with a learned potential, and not DFT (73 atoms): 1 s on one shared H100.", "r²SCAN+rVV10 rough relaxation of a proposed saddle across its mode in the DFT code, with the learned potential PET-MAD choosing the steps (73 atoms): 174 s on 16 vCPUs (AMD EPYC 9755)."]}